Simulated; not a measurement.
{"formula": "Tl3AlCl6", "space_group": "Cmc2_1", "property": "orbital make-up of the electronic states", "method": {"name": "r²SCAN+rVV10, with Löwdin's projections of the states", "program": "our DFT code", "known_error": "In our tests on 61 crystals, our DFT code and VASP agreed within 0.05 eV on a centre and 1 point on a share nine times in ten, but another choice of orbitals often changes a share by 10 to 60% of itself, and typically moves a centre by 0.1 eV, or by 0.3 for an early metal's d and 0.7 for a metal's p."}, "notes": ["Our DFT code projects the states on free atoms' orbitals, made orthogonal by Löwdin's method, and our own script averages over energy, so counts and shares are approximate.", "A shell's centre is the mean energy of the middle 80% of its filled states, over all its element's atoms, and its marks are the means around their 10% and 90% points. Its count includes its share of the bonds, so a formally empty shell has one too.", "Energies are from the valence-band top, and states are counted down to −17 eV. A shell may have gaps between its marks, so its centre is a mean and needn't be a level. Weight in a distant band can pull a mark far out, and the centre too.", "The shares of the highest filled and the lowest empty state are means over any states that are degenerate with them. Those within 0.3 eV can differ, since a flatter band nearby can outweigh that state.", "The rest of the states lies in shells that aren't named, such as most elements' outer s, or in no orbital, as between the atoms.", "These states are calculated without spin–orbit coupling, which would split Tl 6p.", "The remaining notes are on the crystal's structure and ground state.", "Without spin–orbit coupling, the gap in r²SCAN+rVV10 of a halide of Tl or Pb is typically about 10% too narrow.", "With spin–orbit coupling a gap in r²SCAN+rVV10 is usually too narrow, so it needn't be nearer the real one than the gap without."], "caution": "The crystal's structure or ground state is in some doubt; see the notes after the results.", "values": {"filled_shells": {"Tl 6s": {"electrons_per_atom": 1.9, "centre_eV": -2.87, "lower_mark_eV": -4.6, "upper_mark_eV": -0.1}, "Tl 6p": {"electrons_per_atom": 0.7, "centre_eV": null, "lower_mark_eV": null, "upper_mark_eV": -0.5}, "Al 3p": {"electrons_per_atom": 1.5, "centre_eV": null, "lower_mark_eV": null, "upper_mark_eV": -3.1}, "Cl 3p": {"electrons_per_atom": 5.4, "centre_eV": -2.22, "lower_mark_eV": -4.2, "upper_mark_eV": -0.6}}, "shares_within_0.3_eV_of_the_valence_band_top_percent": {"Cl 3p": 61, "Tl 6s": 33, "Tl 6p": 5, "the rest": 1}, "shares_within_0.3_eV_of_the_conduction_band_bottom_percent": {"Tl 6p": 78, "Cl 3p": 4, "Tl 6s": 4, "Al 3p": 2, "the rest": 12}, "shares_of_the_highest_filled_state_percent": {"Cl 3p": 63, "Tl 6s": 32, "Tl 6p": 3, "the rest": 1}, "shares_of_the_lowest_empty_state_percent": {"Tl 6p": 79, "Tl 6s": 5, "Cl 3p": 2, "Al 3p": 1, "the rest": 12}}, "structure": {"cell": {"a": 10.935, "b": 15.703, "c": 7.506}, "sites": [["Tl", "4a", 0, 0.0999, 0], ["Tl", "8b", 0.1788, 0.4055, 0.0201], ["Al", "4a", 0, 0.2944, 0.5787], ["Cl", "4a", 0, 0.2644, 0.3021], ["Cl", "4a", 0, 0.4309, 0.6167], ["Cl", "8b", 0.1608, 0.2454, 0.7075], ["Cl", "8b", 0.1707, 0.0069, 0.2635]], "relaxed_in": "r²SCAN+rVV10", "starting_structure": "a calculated one from the Alexandria database"}, "ground_state": {"method": "r²SCAN+rVV10", "program": "our DFT code", "energy_above_hull_meV_per_atom": 46, "magnetic_order": "none"}, "notes_on_the_results": {"notes": ["Part of Tl 6p lies far down, among the s bands, which pull its lower mark down to −14.2 eV, and can pull its centre too, which comes out at −3.98 eV, so neither is given as a value.", "Part of Al 3p lies far down, among the s bands, which pull its lower mark down to −14.9 eV, and can pull its centre too, which comes out at −8.18 eV, so neither is given as a value.", "The remaining notes are on the crystal's structure and ground state.", "The crystal's relaxation moved far from the starting structure.", "The crystal's strongest bonds, judged by their lengths, formed chains before its relaxation, and now form a three-dimensional network."]}, "run_times": {"this_property": ["Our DFT code, r²SCAN+rVV10 single point with density of states (20 atoms, 36 k-points, 392-point k-mesh for the density of states): 81 s on 16 vCPUs (AMD EPYC)."]}}